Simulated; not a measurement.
{"formula": "KLuO2", "space_group": "R-3m", "property": "electric field gradients and quadrupole couplings", "method": {"name": "r²SCAN", "program": "dft", "known_error": "In our tests on 74 crystals, 83 quadrupole couplings of various elements lay typically 10% from the measured ones, and within 25% four times in five, though small ones can be far off."}, "notes": ["The gradients are for atoms at rest. Vzz is the tensor's principal value of largest size. A coupling is the size of eQVzz/h, for the isotope's tabulated quadrupole moment Q (Stone, IAEA, INDC(NDS)-0833, 2021).", "Spin–orbit coupling is left out, which can move the gradients at and beside Lu. In our tests it moved some heavy elements' by next to nothing, and Bi's in Bi₂Se₃ by over half.", "The remaining notes are on the crystal's structure and ground state.", "The gap in r²SCAN is typically 20 to 30% too narrow, by our tests."], "structure": {"cell": {"a": 3.371, "c": 18.539}, "sites": [["K", "3a", 0, 0, 0], ["Lu", "3b", 0, 0, 0.5], ["O", "6c", 0, 0, 0.2281]], "relaxed_in": "r²SCAN", "starting_structure": "a calculated one from the Materials Project"}, "values": {"sites": {"K": {"Vzz_1e21_V_per_m2": -4.76, "asymmetry": 0.0, "Vzz_axis": "along c", "isotope": "39K", "quadrupole_coupling_size_MHz": 6.94, "highest_NQR_line_MHz": 3.47}, "Lu": {"Vzz_1e21_V_per_m2": 17.5, "asymmetry": 0.0, "isotope": "175Lu", "quadrupole_coupling_size_MHz": 1477, "highest_NQR_line_MHz": 317}, "O": {"Vzz_1e21_V_per_m2": -0.091, "asymmetry": 0.0, "isotope": "17O", "quadrupole_coupling_size_MHz": 0.056, "highest_NQR_line_MHz": 0.017}}}, "ground_state": {"method": "r²SCAN", "program": "dft", "energy_above_hull_meV_per_atom": 0, "magnetic_order": "none"}, "run_times": {"this_property": ["r²SCAN single point with electric field gradients (4 atoms, 722 k-points): 14 s on 4 vCPUs (Intel Xeon)."]}}